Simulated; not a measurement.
{"formula": "InGa2N3", "space_group": "Cc", "property": "lattice thermal conductivity", "of": {"temperature_K": 300}, "method": {"name": "the phonons' Boltzmann equation with three-phonon, four-phonon and isotope scattering, and wave-like tunnelling between branches, on forces from r²SCAN", "program": "The DFT code, phono3py 4.13 and FourPhonon 1.3, with our own scripts for the force constants", "known_error": "In our test of r²SCAN near 300 K on 44 crystals that are bonded in three dimensions, it lay typically 13% above single crystals' measured values and 50% above polycrystals', and one in ten was off by a factor of 2."}, "notes": ["In and Ga are ordered here on sites with like surroundings, over which a real sample may mix them at random. The conductivity is the ordered model's. Scattering by disorder is left out, so the disordered alloy's may be several times lower, above all where it mixes unlike masses.", "The conductivity is a mean over directions, for the perfect lattice as it is at 0 K, whether or not that survives to this temperature.", "The force constants were fitted to the forces in 142 randomly displaced supercells, with Born charges found by perturbation theory with r²SCAN.", "The strongest bonds set the cubic forces' share, which says little of a loosely held atom.", "The carriers' medians are weighted by the heat that each mode carries, and that of the free path needn't be the product of the other two. These medians follow whichever modes still carry the heat, so more scattering can raise them.", "Branches are counted from the lowest at each wavevector.", "The phonons' mesh has 810 wavevectors, and a listed mode's share of the heat is that of all its equivalent wavevectors together. The modes nearest Γ also stand for the longer waves that the mesh misses, so their shares, and those of the lowest frequencies, depend on the mesh.", "The grains' walls are taken to scatter every phonon. The values by axis within one grain include tunnelling.", "An element's sites are numbered in the order in which the structure lists them.", "Wavevectors q are in the reciprocal axes of the conventional cell. After ≡ comes the shortest equivalent one.", "The remaining notes are on the crystal's structure and ground state.", "The gap in r²SCAN is typically 20 to 30% too narrow, by our tests."], "values": {"conductivity_W_per_m_K": 65, "conductivity_by_axis_W_per_m_K": {"a": 68, "b": 60, "c": 67}, "principal_conductivities_W_per_m_K": [60, 65, 69], "isotopically_pure_conductivity_W_per_m_K": 69, "conductivity_in_100_nm_grains_W_per_m_K": 22, "conductivity_by_axis_within_one_100_nm_grain_W_per_m_K": {"a": 22, "b": 19, "c": 23}, "frequency_below_which_heat_is_carried_in_100_nm_grains_cm-1": {"50%": 121, "90%": 226}, "percent_of_heat_by_the_lowest_three_branches_in_100_nm_grains": 47, "lattice_thermal_diffusivity_mm2_per_s": 27, "isochoric_heat_capacity_MJ_per_m3_K": 2.4, "heat_carriers": {"median_free_path_nm": 290, "median_speed_km_per_s": 3.6, "median_lifetime_ps": 70, "percent_of_heat_capacity_that_carries_half_the_heat": 1.2}, "frequency_below_which_heat_is_carried_cm-1": {"50%": 78, "90%": 198}, "percent_of_heat_by_frequency_cm-1": {"0 to 50": 23, "50 to 75": 24, "75 to 100": 20, "100 to 125": 9, "125 to 150": 4, "150 to 175": 4, "175 to 200": 7, "200 to 225": 5, "over 225": 4}, "percent_of_heat_by_branch": {"1": 25, "2": 24, "3": 25, "4": 3, "5": 2, "6": 1, "7 to 36": 20}, "modes_that_carry_the_most_heat": [{"branch": 3, "at": "q = (0, 1/5, 0)", "equivalent_wavevectors": 2, "frequency_cm-1": 46, "speed_km_per_s": 6.8, "lifetime_ps": 340, "percent_of_heat": 3.1}, {"branch": 3, "at": "q = (0, 1/5, 1/9)", "equivalent_wavevectors": 4, "frequency_cm-1": 64, "speed_km_per_s": 6.5, "lifetime_ps": 160, "percent_of_heat": 2.2}, {"branch": 3, "at": "q = (1/9, 1/5, 0)", "equivalent_wavevectors": 4, "frequency_cm-1": 64, "speed_km_per_s": 6.6, "lifetime_ps": 160, "percent_of_heat": 2.2}, {"branch": 3, "at": "q = (0, 0, 1/9)", "equivalent_wavevectors": 2, "frequency_cm-1": 50, "speed_km_per_s": 7.0, "lifetime_ps": 190, "percent_of_heat": 1.8}, {"branch": 3, "at": "q = (1/9, 0, 0)", "equivalent_wavevectors": 2, "frequency_cm-1": 51, "speed_km_per_s": 7.3, "lifetime_ps": 170, "percent_of_heat": 1.7}, {"branch": 3, "at": "q = (1/9, 0, −1/9)", "equivalent_wavevectors": 2, "frequency_cm-1": 48, "speed_km_per_s": 5.9, "lifetime_ps": 210, "percent_of_heat": 1.4}, {"branch": 1, "at": "q = (1/9, 1/5, 0)", "equivalent_wavevectors": 4, "frequency_cm-1": 33, "speed_km_per_s": 4.3, "lifetime_ps": 220, "percent_of_heat": 1.3}, {"branch": 2, "at": "q = (1/9, 1/5, 0)", "equivalent_wavevectors": 4, "frequency_cm-1": 41, "speed_km_per_s": 4.4, "lifetime_ps": 210, "percent_of_heat": 1.3}], "heat_capacity_weighted_anharmonic_linewidth_percent_of_frequency": 0.24, "cubic_forces_at_classical_thermal_displacements_percent_of_harmonic": 15, "four_phonon_percent_of_heat_carrying_phonons_scattering": 4, "tunnelling_percent_of_conductivity": 0}, "structure": {"cell": {"a": 5.701, "b": 9.916, "c": 5.679, "beta": 109.04}, "sites": [["In", "4a", 0, 0.0869, 0], ["Ga", "4a", 0.0009, 0.4173, 0.9982], ["Ga", "4a", 0.4985, 0.2455, 0.9978], ["N", "4a", 0.359, 0.4033, 0.1035], ["N", "4a", 0.3635, 0.2354, 0.6303], ["N", "4a", 0.3991, 0.0815, 0.1325]], "relaxed_in": "r²SCAN", "starting_structure": "a calculated one from the Alexandria database"}, "ground_state": {"method": "r²SCAN", "program": "dft", "energy_above_hull_meV_per_atom": 37, "magnetic_order": "none"}, "notes_on_the_results": {"notes": ["The direction of the lowest principal value lies along b.", "The conductivity would be 4% higher without four-phonon scattering, and 1% lower in the relaxation-time approximation.", "Our own correction for the longest sound waves, which phono3py's mesh samples poorly, gives 12% of the conductivity.", "By the fitted force constants, the lowest optical mode at Γ is 107 cm⁻¹, moving the atoms mostly along a, with 69% of its kinetic energy on In and 23% on Ga (14% on Ga2); and the lowest mode of the waves that double the cell, at the zone-boundary point q = (1, 0, 0) ≡ (0, 1, 0), is 83 cm⁻¹, with 70% of its kinetic energy on In and 21% on Ga (19% on Ga1). A mode can be low because its atoms are heavy, so these shares needn't show which atom is held most loosely.", "A separate calculation of its harmonic spectrum, by frozen waves, found no imaginary mode at its own wavevectors.", "The remaining notes are on the crystal's structure and ground state.", "Another structure of this formula, one from the Materials Project in space group Cmc2_1, lies 25 meV per atom below the crystal."]}, "run_times": {"this_property": ["Drawing of randomly displaced supercells: 2 s on 4 vCPUs (AMD EPYC).", "r²SCAN single point, 104 runs: from 6 s (36 atoms, 18 k-points) to 16 s (36 atoms, 36 k-points) on 16 vCPUs (AMD EPYC), summing to 18 min.", "r²SCAN single point, 42 runs: from 13 s (36 atoms, 9 k-points) to 21 s (48 atoms, 9 k-points) on 4 vCPUs (AMD EPYC), summing to 13 min.", "r²SCAN DFPT permittivity and Born charges with their ground state (12 atoms, 160 k-points, 900-point k-mesh for the density and further k-points of its own for the field's response): 3.2 min on 16 vCPUs (AMD EPYC).", "phono3py and FourPhonon, phonon Boltzmann transport with three-phonon scattering and randomly sampled four-phonon processes, after a fit of force constants to given forces (12 atoms, 810 three-phonon q-points): 8.2 min on 16 vCPUs (AMD EPYC).", "Together these used 8.6 vCPU-hours."]}}